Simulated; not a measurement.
{"formula": "Sc4GaSnN", "space_group": "Cmcm", "property": "Mössbauer parameters", "of": {"nucleus": "119Sn"}, "method": {"name": "r²SCAN", "program": "dft", "known_error": "In our tests its isomer shifts missed 27 measured ones by 0.12 mm/s on average, and its splittings were typically a quarter off, and too large for tin(II)."}, "notes": ["The parameters are for atoms at rest. Velocities are for the γ ray of 23.87 keV. The splitting has the sign of eQVzz, for the excited level's tabulated quadrupole moment Q of −132 mb (Stone, IAEA, INDC(NDS)-0833, 2021).", "The isomer shift is against CaSnO₃ or SnO₂, from the density at the nucleus by a straight line that is fitted to the measured shifts of 27 sites. How well it ranks similar crystals hasn't been tested.", "Spin–orbit coupling is left out, which can move the gradients at and beside Sn. In our tests it moved some heavy elements' by next to nothing, and Bi's in Bi₂Se₃ by over half."], "caution": "The crystal's structure or ground state is in some doubt; see the notes after the results.", "structure": {"cell": {"a": 6.102, "b": 14.727, "c": 6.107}, "sites": [["Sc", "4c", 0, 0.0873, 0.25], ["Sc", "4c", 0, 0.405, 0.25], ["Sc", "8d", 0.25, 0.25, 0], ["Ga", "4c", 0, 0.8868, 0.25], ["Sn", "4c", 0, 0.6049, 0.25], ["N", "4c", 0, 0.2488, 0.25]], "relaxed_in": "r²SCAN", "starting_structure": "a calculated one from the Alexandria database"}, "values": {"sites": {"Sn": {"isomer_shift_mm_per_s": 1.77, "quadrupole_splitting_mm_per_s": 0.38, "Vzz_1e21_V_per_m2": -4.56, "asymmetry": 0.17, "Vzz_axis": "along b (towards a neighbouring Sc)"}}}, "ground_state": {"method": "r²SCAN", "program": "dft", "energy_above_hull_meV_per_atom": 42, "magnetic_order": "none"}, "notes_on_the_results": {"notes": ["By Löwdin's projections, Sn's valence shell holds 1.43 s and 3.50 p electrons, of which the p orbital along the axis of Vzz holds 1.20 electrons, and the two across it 1.15 each on average. These counts move charge from anions to cations, so they compare only between sites with like neighbours, and to about 0.03 electron. In our tests an imbalance of under 0.2 electron followed the gradient poorly. In a few test crystals an s electron was worth about +3.6 mm/s of shift, and a p electron −0.4.", "The remaining notes are on the crystal's structure and ground state.", "The ground state's bands, in r²SCAN, touch or overlap only slightly, and that functional can close a real gap."]}, "run_times": {"this_property": ["r²SCAN single point with electric field gradients, 2 runs (14 atoms): 12 s (320 k-points) and 19 s (864 k-points) on 16 vCPUs (AMD EPYC).", "r²SCAN single point (14 atoms, 320 k-points): 20 s on 16 vCPUs (AMD EPYC).", "Together these used 14 vCPU-minutes."]}}